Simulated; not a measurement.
{"formula": "YAgSi", "space_group": "P-62m", "property": "orbital make-up of the electronic states", "method": {"name": "r²SCAN, with Löwdin's projections of the states", "program": "our DFT code", "known_error": "In our tests on 61 crystals, our DFT code and VASP agreed within 0.05 eV on a centre and 1 point on a share nine times in ten, but another choice of orbitals often changes a share by 10 to 60% of itself, and typically moves a centre by 0.1 eV, or by 0.3 for an early metal's d and 0.7 for a metal's p."}, "notes": ["Our DFT code projects the states on free atoms' orbitals, made orthogonal by Löwdin's method, and our own script averages over energy, so counts and shares are approximate.", "A shell's centre is the mean energy of the middle 80% of its filled states, over all its element's atoms, and its marks are the means around their 10% and 90% points. Its count includes its share of the bonds, so a formally empty shell has one too.", "Energies are from the Fermi level, and states are counted down to −12 eV, or −17 for Y 4d and Si 3p. A shell may have gaps between its marks, so its centre is a mean and needn't be a level. Weight in a distant band can pull a mark far out, and the centre too.", "Densities of states are of both spins, and are converged to about 5%, except beside narrow peaks and in dips. Those at the Fermi level are averaged over about 0.1 eV, so beside a steep edge they take in its tail.", "The rest of the states lies in shells that aren't named, such as most elements' outer s, or in no orbital, as between the atoms. Most metals' empty p shells aren't projected on, so their neighbours' counts and shares take in part of that weight.", "The d shell of Y is wide enough to take in part of the neighbours' states, so its weight in the filled states and at the Fermi level can be too high."], "structure": {"cell": {"a": 7.042, "c": 4.19}, "sites": [["Y", "3f", 0.4173, 0, 0], ["Ag", "3g", 0.7504, 0, 0.5], ["Si", "1a", 0, 0, 0], ["Si", "2d", "1/3", "2/3", 0.5]], "relaxed_in": "r²SCAN", "starting_structure": "a calculated one from the Materials Project"}, "values": {"filled_shells": {"Y 4d": {"electrons_per_atom": 2.2, "centre_eV": -2.57, "lower_mark_eV": -7.1, "upper_mark_eV": -0.7}, "Ag 4d": {"electrons_per_atom": 9.7, "centre_eV": -5.35, "lower_mark_eV": -6.1, "upper_mark_eV": -4.2}, "Si 3p": {"electrons_per_atom": 3.4, "centre_eV": -2.52, "lower_mark_eV": -5.7, "upper_mark_eV": -0.8}}, "states_at_the_fermi_level_per_eV_per_atom": 0.13, "mean_states_per_eV_per_atom_in_ranges_from_the_fermi_level": {"−1.5 to 0 eV": 0.46, "−0.3 to 0 eV": 0.14, "0 to 0.3 eV": 0.12, "0 to 1.5 eV": 0.45}, "shares_at_the_fermi_level_percent": {"Y 4d": 61, "Si 3p": 26, "Ag 4d": 5, "the rest": 7}, "states_at_the_fermi_level_per_eV_per_atom_of_its_element": {"Y 4d": 0.24, "Ag 4d": 0.021, "Si 3p": 0.1}}, "ground_state": {"method": "r²SCAN", "program": "our DFT code", "energy_above_hull_meV_per_atom": 0, "magnetic_order": "none"}, "notes_on_the_results": {"notes": ["Within 1.5 eV of the Fermi level the density of states, per eV and atom and averaged over about 0.1 eV, is highest (0.92) at the lower end of that range. Within 1.5 eV of the Fermi level it is lowest (0.11) at +0.05 eV."]}, "run_times": {"this_property": ["Our DFT code, r²SCAN single point with density of states (9 atoms, 324 k-points, 1,936-point k-mesh for the density of states): 13 s on 16 vCPUs (AMD EPYC)."]}}